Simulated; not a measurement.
{"formula": "HfMn6Ge6", "space_group": "P6/mmm", "property": "Bader charges", "method": {"name": "r²SCAN, with Bader's analysis of the density", "program": "our DFT code", "known_error": "In our tests on over 100 crystals, our DFT code's and VASP's mean charges of an element differed by 0.01 e in the median, and by about 0.3 e at most, in perchlorates, where our DFT code's match a calculation with all the electrons."}, "notes": ["Sites are numbered by element in the order of the structure's list, and are given only where an element's atoms differ by 0.05 e or more.", "A Bader charge is not an oxidation state: in a salt it's usually smaller, and in an alloy it also counts how the atoms share the space.", "Our own script averages the atoms' charges, and gives any maximum of the density on a bond between two like atoms of a non-metal or metalloid to those atoms.", "Electrons between the atoms, as in an electride, count as an atom's unless the density has a maximum there.", "The values leave out spin–orbit coupling.", "The remaining notes are on the crystal's structure and ground state.", "r²SCAN can give a metal moments that are too large, or that the real one lacks, and can choose the wrong order."], "structure": {"cell": {"a": 5.092, "c": 8.13}, "sites": [["Hf", "1a", 0, 0, 0], ["Mn", "6i", 0.5, 0, 0.2492], ["Ge", "2c", "1/3", "2/3", 0], ["Ge", "2d", "1/3", "2/3", 0.5], ["Ge", "2e", 0, 0, 0.3387]], "relaxed_in": "r²SCAN", "starting_structure": "a calculated one from the Materials Project"}, "values": {"mean_charges_e": {"Hf": 1.61, "Mn": 0.26, "Ge": -0.53}, "charges_of_unlike_sites_e": {"Ge1": -0.84, "Ge2": -0.26, "Ge3": -0.48}, "mean_basin_volumes_Å3": {"Hf": 14.0, "Mn": 11.3, "Ge": 16.8}}, "ground_state": {"method": "r²SCAN", "program": "our DFT code", "energy_above_hull_meV_per_atom": 6, "magnetic_order": "antiferromagnetic"}, "run_times": {"this_property": ["Our DFT code, r²SCAN single point with Bader charges (26 atoms, 300 k-points, spin-polarised): 42 s on 16 vCPUs (AMD EPYC)."]}}